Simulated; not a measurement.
{"fragment": "C2H4", "formula": "C2H4", "face": "Mo(110)", "about": "Part of a network of reactions for the thermal atomic layer deposition of Mo on itself. The slab was cut from the crystal at rev-vdW-DF2's lattice (a = 3.149 Å), and is 6.7 Å thick, with its lowest 50% of atoms held. In rev-vdW-DF2's tests of this slab with Cl, CO and an adatom, a finer k-mesh than the energies' moved an energy of adsorption by up to 0.03 eV (1.5%), a wider cell (where the site was the same) by 0.02 eV (0.8%), and more held layers by 0.02 eV (0.9%), where the percentages are of those energies' mean size. ", "method": "Plane-wave PAW DFT. rev-vdW-DF2 made the structures and vibrations, from starts that learned potentials proposed, and r²SCAN+rVV10, optB88-vdW and RPBE are single points on those structures. optB88-vdW is close kin to rev-vdW-DF2, so their agreement shows little, and RPBE has no dispersion, so it binds large fragments too weakly. A star marks what is adsorbed. Each fragment is alone in its cell on a clean face, where a film that grows is crowded and rough. Energies are electronic, with no zero-point energy unless they say so. The slab is Mo64, with its lowest 32 atoms held, in a cell of 1.12 nm² by 22.5 Å, with a dipole correction. Its k-mesh is 2×2 shifted for structures and 3×3 for energies, which are extrapolated from a Gaussian smearing of 0.2 eV. Each energy had a search for lower electronic states. rev-vdW-DF2's also tested for a magnet, and the other methods have spin only where it found one. Free molecules and solids were relaxed in rev-vdW-DF2 too, in cells and meshes of their own, and each method has one cutoff for them and the slab. Atoms count as bonded within 1.22 times the sum of their covalent radii plus 0.1 Å, and hollows of different stacking aren't told apart. Wavenumbers are with the slab held still, so by the reduced mass the stretch of a bond to one of its atoms is too low, by up to about half where that atom is much the lighter.", "search": "The learned potential PET-MAD relaxed 40 starts, which were made by docking it at random sites. It then tried 16 changes to the lowest. Another learned potential relaxed 96 more starts. DFT relaxed 4 of the proposed structures.", "known_errors": ["Against 9 binding energies of H, O and small molecules on Ru, Rh and Ir, derived from measurements, the mean absolute error was 0.33 eV (29% of the mean size) in rev-vdW-DF2, 0.49 (43%) in r²SCAN+rVV10, 0.33 (29%) in optB88-vdW and 0.29 (25%) in RPBE. In rev-vdW-DF2, all of them were too strong. RPBE's error is mostly that of NH₃ and two alkanes, which it binds too weakly or not at all. In rev-vdW-DF2, 7 differences between them of over 0.2 eV (0.61 on average) were 25% off, and 100% had the right sign. So rev-vdW-DF2 missed our pass mark (0.2 eV and 25%, with differences under 50% off and 85% right in sign). Trends between faces are barely tested. No measured case had a halogen, a precursor or a large ligand, or was on Mo or a compound.", "A random 75 early fragments were searched again, about three times as hard and from another seed. In rev-vdW-DF2 that found a state over 0.1 eV lower (3% of a mean formation energy) in 6 of them, by at most 0.8 eV. The larger ones among them had had about 50 to 65 starts on PET-MAD, where later ones have 112."], "adsorption_energy_eV": {"reaction": "C2H4(g) → C2H4*", "rev-vdW-DF2": -1.79, "r²SCAN+rVV10": -2.04, "optB88-vdW": -1.66, "RPBE": -0.95, "range": "1.09 eV, 68% of their mean size (0.38 eV without RPBE)", "signs": "agree"}, "formation_energy_eV": {"reaction": "2 CH4(g) → C2H4* + 2 H2(g)", "rev-vdW-DF2": 0.56, "r²SCAN+rVV10": 0.58, "optB88-vdW": 0.65, "RPBE": 1.48, "range": "0.92 eV, 113% of their mean size (0.09 eV without RPBE)", "signs": "agree"}, "desorption": {"about": "Whole, by detailed balance with an ideal gas, assuming that every collision sticks with no barrier, on 15 sites a nm². It may react sooner. The adsorbate's atoms vibrate harmonically on a rigid slab, with imaginary modes and those under 50 cm⁻¹ raised to that, which understates the entropy of what is loosely bound.", "°C": [200, 300, 400], "rev-vdW-DF2_zero_point_change_on_adsorbing_eV": -0.03, "free_energy_of_adsorption_at_10_Pa_eV": {"rev-vdW-DF2": [-0.6, -0.35, -0.09], "r²SCAN+rVV10": [-0.85, -0.59, -0.34], "optB88-vdW": [-0.47, -0.22, 0.04], "RPBE": [0.24, 0.5, 0.75]}, "log10_rate_constant_per_s": {"rev-vdW-DF2": [-2.2, 1.1, 3.4], "r²SCAN+rVV10": [-4.9, -1.1, 1.6], "optB88-vdW": [-0.9, 2.2, 4.4], "RPBE": [6.8, 8.5, 9.7], "range": [11.7, 9.6, 8.1], "range_without_RPBE": [4.0, 3.3, 2.8]}}, "in_rev-vdW-DF2": {"bonded": "C to 2 Mo; H to 1 Mo (×2); C to 3 Mo", "bonds_to_the_slab_Å": {"C1–Mo(s)": [2.19, 2.47], "H3–Mo(s)": [2.17], "C4–Mo(s)": [2.38, 2.42, 2.46], "H6–Mo(s)": [2.04]}, "own_bonds_Å": {"C1–H2": 1.1, "C1–H3": 1.13, "C1–C4": 1.51, "C4–H5": 1.1, "C4–H6": 1.15}, "bader_charge_e": -0.78, "bader_charges_e": {"C1": -0.37, "H2": 0.04, "H3": -0.02, "C4": -0.44, "H5": 0.05, "H6": -0.03}, "work_function_eV": {"clean": 4.84, "with_it": 4.47}, "d_band_centre_of_the_bonded_atoms_when_clean_eV": -0.21, "largest_move_of_a_slab_atom_Å": 0.12, "wavenumbers_cm-1": "177 215 272 359 456 517 627 846 924 1006 1057 1090 1344 1386 2390 2616 2926 2987", "poses_and_their_eV_above_it_on_the_structures_mesh": [["C to 2 Mo; H to 1 Mo (×2); C to 3 Mo", 0.0], ["C to 2 Mo (×2); H to 1 Mo (×2)", 0.08], ["C to 2 Mo (×2)", 0.22], ["C to 3 Mo; C to 1 Mo", 0.31]], "structure_Å": "C1 0.00 0.00 1.92; H2 0.48 0.66 2.66; H3 0.34 -1.05 2.16; C4 -1.50 0.08 1.78; H5 -2.02 0.74 2.50; H6 -1.95 -0.95 1.98; Mo(s) 0.86 -1.40 0.08; Mo(s) -0.15 1.13 0.06; Mo(s) -1.97 -1.41 -0.01; Mo(s) -2.85 1.19 0.05"}, "run_times": ["a search for a fragment's poses with the learned potential PET-MAD (70 atoms): 62 s on 16 vCPUs (AMD EPYC).", "relaxations with a learned potential, and not DFT (70 atoms): 9 s on one shared H100.", "rev-vdW-DF2 relaxation of a slab, 5 runs (64 to 70 atoms): 29 to 53 s each on 16 vCPUs (AMD EPYC).", "rev-vdW-DF2 single point on a slab, with a search for lower electronic states, 4 runs (64 to 70 atoms): 19 to 250 s each on 16 vCPUs (AMD EPYC).", "r²SCAN+rVV10 single point on a slab, with a search for lower electronic states, 2 runs (64 to 70 atoms): 123 to 176 s each on 16 vCPUs (AMD EPYC).", "optB88-vdW single point on a slab, with a search for lower electronic states, 2 runs (64 to 70 atoms): 37 s each on 16 vCPUs (AMD EPYC).", "RPBE single point on a slab, with a search for lower electronic states, 2 runs (64 to 70 atoms): 32 to 39 s each on 16 vCPUs (AMD EPYC).", "rev-vdW-DF2 force constants of an adsorbate by finite differences in the DFT code (70 atoms): 394 s on 16 vCPUs (AMD EPYC)."]}